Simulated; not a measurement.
{"formula": "NdPt4In", "space_group": "F-43m", "property": "plasma frequency and Fermi velocity", "method": {"name": "r²SCAN", "program": "Our DFT code and BoltzTraP2 26.3.1", "known_error": "In our tests on 28 metals, its plasma frequencies missed the measured ones by 13% in the median and were mostly too high, most of all in the magnets Fe and FeSn, at 1.7 and 2.6 times the measured."}, "notes": ["BoltzTraP2 interpolated the bands from 72 irreducible k-points. The sums over the Fermi surface are at 300 K, without spin–orbit coupling. The plasma frequency is Drude's, unscreened. All electrons are taken to have one mean free path λ, which isn't calculated. Correlations that make electrons heavier are left out.", "The remaining notes are on the crystal's structure and ground state.", "Nd is calculated as trivalent, with its 4f electrons held in the core, so their moment and levels are left out. Its PAW file is pslibrary's, regenerated with an added f projector that was set by agreement with VASP.", "The ground state's values with spin–orbit coupling are our DFT code's without it, plus the changes that VASP finds in r²SCAN, since our DFT code can't add it with our PAW files that hold 4f electrons in the core."], "values": {"plasma_frequency_eV": 3.49, "rms_fermi_velocity_1e5_m_per_s": 4.0, "resistivity_times_mean_free_path_1e-16_ohm_m2": 17.0}, "structure": {"cell": {"a": 7.654}, "sites": [["Nd", "4a", 0, 0, 0], ["Pt", "16e", 0.6244, 0.6244, 0.6244], ["In", "4c", 0.25, 0.25, 0.25]], "relaxed_in": "r²SCAN", "starting_structure": "a calculated one from the Materials Project"}, "ground_state": {"method": "r²SCAN", "program": "our DFT code", "energy_above_hull_meV_per_atom": 0, "magnetic_order_without_4f_moments": "none"}, "notes_on_the_results": {"notes": ["On their own k-mesh, these sums have 0.54 states per eV and atom at the Fermi level."]}, "run_times": {"this_property": ["Our DFT code, r²SCAN single point with band energies, 3 runs (6 atoms, 432 k-points): from 10 s (bands at 35 k-points) to 36 s (bands at 320 k-points) on 4 vCPUs (AMD EPYC), summing to 59 s.", "BoltzTraP2, band interpolation and Boltzmann transport, 2 runs (6 atoms, 3 bands): 5 s (35 irreducible k-points) and 5 s (72 irreducible k-points) on 4 vCPUs (AMD EPYC).", "Together these used 4.6 vCPU-minutes."]}}